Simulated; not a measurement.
{"formula": "HgBeSe2", "space_group": "I-42d", "property": "Seebeck coefficient against doping and temperature", "of": {"carriers": "electrons"}, "method": {"name": "Boltzmann equation at a constant relaxation time, on HSE06's bands with spin–orbit coupling, as our own script fitted them to its levels and r²SCAN's", "program": "The DFT code and BoltzTraP2 26.3.1", "known_error": "In our only tests with gaps over 1 eV in r²SCAN, on three oxides and TiCoSb, whose gaps reach 2.2 eV, it fell short of all 14 measured coefficients, typically by a third."}, "notes": ["BoltzTraP2 interpolated the bands from 166 k-points that symmetry leaves distinct, and misses further points near the edges by about 1 meV.", "Each mass is that of one parabolic band with as many electrons and the same conductivity or Seebeck coefficient.", "The values without an axis are for grains of all orientations side by side.", "While one sign of carrier conducts, the coefficient depends on how the relaxation time changes with energy, and not on its length. The second set of values has scattering in proportion to the density of states, which in doped crystals missed measurements by more, nearly always falling short, and sometimes had the wrong sign.", "Doping only moves the Fermi level in the static crystal's bands, which is crude at 10²¹ per cm³. Phonon drag and polarons are left out, and whether the crystal can be so doped or so heated isn't calculated.", "The remaining notes are on the crystal's structure and ground state.", "The gap in r²SCAN is typically 20 to 30% too narrow, by our tests."], "caution": "Some of these results are doubtful; see the notes after them.", "structure": {"cell": {"a": 5.743, "c": 10.849}, "sites": [["Hg", "4a", 0, 0, 0], ["Be", "4b", 0, 0, 0.5], ["Se", "8d", 0.3128, 0.25, 0.125]], "relaxed_in": "r²SCAN", "starting_structure": "a calculated one from the Alexandria database"}, "values": {"net_doping_per_cm3": [1e+18, 1e+19, 1e+20, 1e+21], "seebeck_coefficient_microvolt_per_K": {"300 K": [-259, -98, -27, null], "600 K": [-350, -168, -54, null], "900 K": [-408, -219, -85, null]}, "seebeck_coefficient_with_scattering_by_density_of_states_microvolt_per_K": {"300 K": [-207, -60, -5, null], "600 K": [-293, -115, -12, null], "900 K": [-344, -157, -23, null]}, "seebeck_coefficient_by_axis_microvolt_per_K": {"a": {"300 K": [-259, -98, -28, null], "600 K": [-351, -169, -56, null], "900 K": [-410, -221, -88, null]}, "c": {"300 K": [-257, -96, -25, null], "600 K": [-348, -165, -50, null], "900 K": [-404, -214, -75, null]}}, "conductivity_over_relaxation_time_1e18_per_ohm_m_s": {"300 K": [0.17, 1.6, 11, null], "600 K": [0.15, 1.5, 11, null], "900 K": [0.14, 1.4, 10, null]}, "conductivity_over_relaxation_time_by_axis_1e18_per_ohm_m_s": {"a": {"300 K": [0.18, 1.7, 12, null], "600 K": [0.17, 1.6, 12, null], "900 K": [0.15, 1.5, 11, null]}, "c": {"300 K": [0.14, 1.3, 8.6, null], "600 K": [0.13, 1.2, 8.4, null], "900 K": [0.12, 1.1, 7.9, null]}}, "undoped_seebeck_coefficient_microvolt_per_K": {"900 K": -625}, "undoped_seebeck_coefficient_with_scattering_by_density_of_states_microvolt_per_K": {"900 K": -978}, "undoped_seebeck_coefficient_by_axis_microvolt_per_K": {"a": {"900 K": -656}, "c": {"900 K": -548}}, "undoped_conductivity_over_relaxation_time_1e18_per_ohm_m_s": {"900 K": 7.7e-05}, "undoped_conductivity_over_relaxation_time_by_axis_1e18_per_ohm_m_s": {"a": {"900 K": 8.3e-05}, "c": {"900 K": 6.7e-05}}, "undoped_carriers_of_each_sign_per_cm3": {"900 K": 440000000000000.0}, "fermi_level_above_the_conduction_band_bottom_eV": {"300 K": [-0.01, 0.1, 0.39, null], "600 K": [-0.08, 0.07, 0.38, null], "900 K": [-0.17, 0.03, 0.36, null]}, "conductivity_mass_in_electron_masses": {"300 K": [0.17, 0.18, 0.26, null], "600 K": [0.18, 0.19, 0.26, null], "900 K": [0.2, 0.21, 0.28, null]}, "seebeck_mass_in_electron_masses": {"300 K": [0.16, 0.16, 0.19, null], "600 K": [0.16, 0.17, 0.2, null], "900 K": [0.17, 0.18, 0.21, null]}, "highest_power_factor_over_relaxation_time_1e10_W_per_m_K2_s": {"300 K": 1.6, "600 K": 4.3, "900 K": 8.5}, "doping_at_that_power_factor_per_cm3": {"300 K": 5e+18, "600 K": 2e+19, "900 K": 2e+20}, "seebeck_coefficient_at_that_power_factor_microvolt_per_K": {"300 K": -136, "600 K": -135, "900 K": -72}, "with_a_coefficient_of_at_least_100_microvolt_per_K": {"highest_power_factor_over_relaxation_time_1e10_W_per_m_K2_s": {"900 K": 7.7}, "doping_at_that_power_factor_per_cm3": {"900 K": 4e+19}, "seebeck_coefficient_at_that_power_factor_microvolt_per_K": {"900 K": -133}}, "gap_of_these_bands_eV": 1.76}, "ground_state": {"method": "r²SCAN", "program": "dft", "energy_above_hull_meV_per_atom": 30, "magnetic_order": "none"}, "notes_on_the_results": {"notes": ["The bands are r²SCAN's, corrected by a fit to HSE06's own levels at 36 k-points. Near the edges the fit misses a point that is left out of it by about 4 meV, on average.", "The bands have a gap of 1.76 eV, against a gap of 1.29 eV in r²SCAN with spin–orbit coupling.", "Within 0.3 eV of their bottom, the conduction bands have minima at Γ (one valley).", "The undoped values hang on the gap, and the coefficient above all on the assumption that electrons and holes have the same relaxation time. At 900 K they hold only for a perfect crystal, since a real one's defects can outnumber so few carriers. At 900 K the coefficient can be tens of μV/K off, since the sums count no state over 18 kT from the Fermi level. At 300 and 600 K the gap is too wide for the sums to give them.", "A null Seebeck coefficient at one doping is where the Fermi level would lie over 0.5 eV beyond the gap, which wasn't calculated.", "The highest power factor is sought among the dopings of 10¹⁷ to 10²¹ per cm³ that give the coefficient the carriers' own sign, and leave the Fermi level within 0.5 eV of the gap. At 900 K it is still rising at one of those limits. At 900 K its coefficient is under 100 μV/K in size, so the carriers' own conduction of heat would leave a poor thermoelectric."]}, "run_times": {"this_property": ["r²SCAN+SOC single point with band energies, 3 runs (8 atoms, 75 k-points): from 19 s (bands at 30 k-points) to 36 s (bands at 79 k-points) on 16 vCPUs (Intel Xeon), summing to 85 s.", "r²SCAN+SOC single point with band energies, 2 runs (8 atoms, 75 k-points): 20 s (bands at 6 k-points) and 42 s (bands at 7 k-points) on 4 vCPUs (Intel Xeon).", "Gaussian-process model of a hybrid's correction to the bands, 3 runs: 1 s each on 4 vCPUs (AMD EPYC), summing to 3 s.", "HSE06+SOC single point with band energies, 2 runs (8 atoms, 3×3×3 k-mesh, light settings): 3.5 min (bands at 12 k-points) and 4.0 min (bands at 18 k-points) on 16 vCPUs (Intel Xeon).", "BoltzTraP2, band interpolation and Boltzmann transport (8 atoms, 12 bands, 166 irreducible k-points): 9 s on 4 vCPUs (AMD EPYC).", "BoltzTraP2, band interpolation and search for valleys (8 atoms, 12 bands, 166 irreducible k-points): 7 s on 4 vCPUs (AMD EPYC).", "Together these used 2.5 vCPU-hours."]}}